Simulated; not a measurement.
{"film": "amorphous In–Zn oxide (In:Zn = 5:1)", "defect": "one H in an oxygen vacancy", "method": "Plane-wave PAW DFT in VASP 6.6.1, with the potentials In_d, Ga_d_GW, Zn, O and H, at 450 eV, in a periodic amorphous cell of about 72 metal atoms, made self-consistent at the one k-point (¼, ¼, ¼). Each run begins with a rough one in PBEsol, which in a charged cell gives a BRMIX warning, as it starts from neutral atoms. Every run is a single point at a structure that r²SCAN relaxed in our DFT code, in a cell that a learned potential had quenched. A defect's structure is a minimum from a search about one site. It needn't be the lowest there, nor its charge the stable one. The cell has one defect for about 100 O, and a uniform background cancels any charge. Its O are matched to the perfect film's by the least movement, which also names any vacant site, and a distance from the defect is from the nearest of that site and its H. r²SCAN and LAK are meta-GGAs, and HSE06 is a screened hybrid. A quadrupole coupling, as NMR sees it, is C_Q = eQV_zz/h, where V_zz is the largest principal value in size of the electric field gradient at the nucleus, with the atoms at rest and no spin. η is that tensor's asymmetry, from 0 to 1, and near 1 the sign of C_Q means little. Q is 2.85783 for ²H, −25.58 for ¹⁷O, 772 for ¹¹⁵In, 107 for ⁷¹Ga and 122 for ⁶⁷Zn, in mb (Pyykkö, Mol. Phys. 116, 1328, 2018), the last good to 8%. The cores are frozen, so their polarisation is left out. The atoms described are any H, any hydroxyl's O, the nearest metal to any H on metal and, where electrons are trapped, the nearby metal or pair of metals whose spheres gain most s electrons in r²SCAN. Beside an H, those must also match the metals that hold the electrons in our DFT code. If that leaves no O or no metal, the most changed one is added, which is that within 4 Å whose 1s level the defect moves most, up or down. In, Ga and Zn count as bonded to O within 2.65, 2.35 and 2.5 Å, and to H within 2.45, 2.2 and 2.25, and H to O within 1.3.", "film's_making": "The film is modelled by 7 cubic, periodic and stoichiometric cells of 174 atoms, with no surface and no hydrogen of their own. A learned potential cooled each from a melt, at 30 K/ps from 1,900 to 700 K, at no pressure. Most compositions were cooled more slowly, but those like this one then tend to crystallise. 1 more of this film's cells was dropped for beginning to crystallise. r²SCAN relaxed the cells to zero pressure, though a cube keeps a shear stress of about 1 GPa, and aged them: it put a vacancy (neutral, and +2) or a proton at each O, or a hydride beside each metal atom, relaxed, undid that and relaxed again, and kept any form that was over 0.04 eV lower with no O–O or metal–metal bond. A wider search can still find lower ones. A sputtered or ALD film isn't made so, and its structure may differ.", "known_errors": "Against PySCF's r²SCAN with all electrons in 11 small molecules, the gradients at In, Ga and Zn were on average 10 to 12% too small with the usual potentials, and 2 to 4% with semicore ones, which free the next s and p shells. With either they were about 4% too small at O, and 3% too large at H. In four cells of amorphous InGaZnO₄, semicore potentials raised In's by 10%, Ga's by 9% and Zn's by 4%. No value here is corrected for that. In five defects' cells with the usual potentials, a cutoff of 600 eV or four k-points moved an element's in r²SCAN by under 1% on average. No larger cell was tried, and no second code has repeated a film.", "lab_check": "Against seven measured couplings of Zn, Ga and O in crystalline oxides and hydroxides, r²SCAN's median miss was 20%, which misses our bar of 15%, LAK's 20% and HSE06's 18%. r²SCAN's were 20 to 26% too small at three Ga, 43% at the one Zn, and up to 17% too large at three O. With semicore potentials, which we tried afterwards, its median miss was 18%. We found none at In or H, or in a film.", "series": "Quadrupole couplings: single H atoms in oxygen vacancies in amorphous In–Zn oxide (In:Zn = 5:1)", "cell": {"name": "cell 6, site 133", "atoms_with_no_defect": "In60 Zn12 O102", "side_Å": 13.24, "film's_density_g/cm³": 6.63}, "charge": "−1", "hydrogen_is": "H on metal", "metals_about_the_vacant_site_in_the_perfect_film": "In3Zn", "atoms_within_4_Å_of_the_defect_or_described_below,_by_their_numbers_in_this_cell,_xyz_in_Å": "the vacant site: -1.78 -2.17 -1.87; H 173: 0.00 0.00 0.00; In 49: -0.61 -3.41 -1.80; Zn 63: -0.26 1.35 1.08; In 31: -2.06 -0.99 -0.27; In 40: 1.05 -1.60 0.78; In 16: 0.89 0.89 -1.72; O 75: -1.37 0.07 -1.98; In 15: -4.11 -2.66 -2.12; O 118: 2.29 -0.58 -0.74; In 30: -0.86 -0.97 -3.86; O 133: 1.42 -0.09 2.08; O 167: -2.10 0.50 1.33; O 73: 0.10 2.55 -0.61; O 170: -1.11 -2.04 1.36; O 148: -0.62 -3.02 -4.33; O 87: -4.11 -1.50 -0.33; O 129: -4.10 -0.84 -3.10; O 157: -3.69 -3.80 -3.76; O 166: -1.13 -5.40 -2.20; Zn 67: -1.68 -0.90 2.82; O 164: 0.63 -3.60 0.09; O 124: 1.15 -0.56 -3.27; O 144: 0.32 2.31 2.66; O 172: 1.46 -3.45 -2.50; O 125: -4.42 -4.36 -0.66; O 154: 2.80 2.34 0.45; Zn 61: -2.85 -5.46 -3.22; In 12: -3.31 1.08 -2.83; O 96: -2.23 0.39 -4.58; In 24: 2.68 1.52 2.40", "about_this_form": ["This form is a minimum in r²SCAN, but not in HSE06. Relaxing it in HSE06 in our DFT code led to another structure, with a move of 0.7 Å. All values here, HSE06's included, are at r²SCAN's structure.", "A wider search in r²SCAN has since found a lower form at this site and charge.", "In r²SCAN this form's highest filled level lies over the conduction edge or within 0.3 eV of it, so in a larger cell the band may take its electrons.", "Its H is bonded as at charge +1, and metals nearby trap the two further electrons. Except in Ga-rich films with no In, such forms nearly always lie over their site's form at +1 in HSE06, even with the Fermi level at the conduction edge."], "nuclei": [{"nucleus": "²H of atom 173", "is": "an H on metal", "neighbours_(and_how_many_O_each_metal_has)": "Zn at 1.75 Å (4 O), In at 2.06 Å (5 O), In at 2.13 Å (5 O), In at 2.30 Å (4 O); nearest O at 2.41 and 2.47 Å", "C_Q_MHz": {"r²SCAN": 0.02, "LAK": 0.02, "HSE06": 0.022}, "η": {"r²SCAN": 0.82, "LAK": 0.85, "HSE06": 0.77}}, {"nucleus": "¹⁷O of atom 118", "is": "the most changed O within 4 Å", "neighbours_(and_how_many_O_each_metal_has)": "In at 2.09 Å (5 O), In at 2.21 Å (5 O), In at 2.25 Å (5 O), In at 2.29 Å (6 O)", "from_the_defect_Å": 2.47, "in_the_perfect_film": "In at 2.05 Å (5 O), In at 2.14 Å (6 O), In at 2.18 Å (6 O)", "moved_from_there_Å": 0.21, "in_the_perfect_film_in_r²SCAN": {"C_Q_MHz": 1.89, "η": 0.78}, "C_Q_MHz": {"r²SCAN": -0.8, "LAK": -0.71, "HSE06": -0.89}, "η": {"r²SCAN": 0.72, "LAK": 0.59, "HSE06": 0.91}}, {"nucleus": "⁶⁷Zn of atom 63", "is": "the nearest metal to an H on metal", "neighbours": "O at 1.94, 2.04, 2.11 and 2.43 Å; H at 1.75 Å; nearest metal In at 3.07 Å", "from_the_defect_Å": 1.75, "in_the_perfect_film": "O at 1.98, 2.02, 2.11, 2.12 and 2.36 Å; nearest metal In at 3.11 Å", "moved_from_there_Å": 0.16, "in_the_perfect_film_in_r²SCAN": {"C_Q_MHz": -24.4, "η": 0.88}, "C_Q_MHz": {"r²SCAN": -22.3, "LAK": -22.8, "HSE06": -23.0}, "η": {"r²SCAN": 0.81, "LAK": 0.81, "HSE06": 0.8}}, {"nucleus": "¹¹⁵In of atom 49", "is": "a metal with a share of the trapped electrons", "neighbours": "O at 2.09, 2.19, 2.27 and 2.56 Å; nearest metal In at 3.20 Å", "from_the_defect_Å": 1.71, "in_the_perfect_film": "O at 2.03, 2.07, 2.10, 2.18 and 2.26 Å; nearest metal In at 3.21 Å", "moved_from_there_Å": 0.41, "s_electrons_gained_in_r²SCAN": 0.17, "in_the_perfect_film_in_r²SCAN": {"C_Q_MHz": 150, "η": 0.44}, "C_Q_MHz": {"r²SCAN": -257, "LAK": -277, "HSE06": -275}, "η": {"r²SCAN": 0.88, "LAK": 0.82, "HSE06": 0.86}}], "other_atoms_within_4_Å": {"columns": "the atom (and its neighbours), its distance from the defect in Å, C_Q in MHz in the perfect film in r²SCAN, the same here in r²SCAN, LAK and HSE06, and η here in r²SCAN", "rows": ["In 31 (4 O and 1 H, was 5 O) 2.01 211 134 124 142 0.69", "In 40 (5 O and 1 H, was 6 O) 2.06 -175 -242 -242 -255 0.95", "In 16 (5 O and 1 H, was 6 O) 2.13 235 252 249 265 0.52", "O 75 (In4, was In3Zn) 2.28 -1.61 -3.79 -3.65 -4.01 0.09", "In 15 (5 O, was 6 O) 2.39 -248 314 310 333 0.73", "In 30 (5 O, was 7 O) 2.49 -272 -228 -226 -240 0.74", "O 133 (In2Zn2) 2.52 3.21 -4.04 -3.78 -4.30 0.63", "O 167 (In2Zn2) 2.54 -1.73 -1.81 -1.58 -2.03 0.75", "O 73 (In3Zn) 2.63 3.03 2.87 2.70 2.96 0.21", "O 170 (In3Zn) 2.69 1.98 -1.80 -1.59 -1.92 0.78", "O 148 (In4) 2.85 2.53 -4.14 -3.92 -4.34 0.70", "O 87 (In4) 2.87 -3.34 -3.36 -3.08 -3.54 0.87", "O 129 (In3, was In4) 2.94 3.20 3.88 3.56 4.14 0.26", "O 157 (InZn2) 3.14 4.11 3.91 3.64 4.10 0.35", "O 166 (InZn3) 3.31 2.84 2.29 2.18 2.36 0.66", "Zn 67 (4 O) 3.41 -20.8 22.8 23.1 23.1 0.83", "O 164 (In4) 3.43 0.91 0.88 0.88 0.96 0.87", "O 124 (In4) 3.51 -2.09 2.77 2.56 2.94 0.69", "O 144 (In2Zn2) 3.54 2.42 -2.12 -1.92 -2.37 0.87", "O 172 (In4) 3.54 3.32 3.18 2.99 3.38 0.27", "O 125 (In4) 3.64 -1.84 -1.90 -1.78 -2.02 0.69", "O 154 (In3) 3.68 5.57 5.24 4.88 5.50 0.16", "Zn 61 (4 O) 3.71 18.6 17.2 17.6 17.4 0.52", "In 12 (6 O, was 5 O) 3.71 327 -333 -333 -352 0.32", "O 96 (In4) 3.75 1.54 2.36 2.31 2.38 0.74", "In 24 (6 O) 3.91 332 332 330 349 0.73"]}, "run_times": ["r²SCAN ground state, with core levels and field gradients, in VASP, 2 runs (174 atoms): 717 to 980 s each on 16 vCPUs (AMD EPYC).", "LAK ground state, with core levels and field gradients, in VASP (174 atoms): 674 s on 16 vCPUs (Intel Xeon).", "HSE06 ground state, with core levels and field gradients, in VASP (174 atoms): 2,904 s on 16 vCPUs (AMD EPYC)."]}